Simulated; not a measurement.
{"formula": "ScPt2Cu", "space_group": "I4/mmm", "property": "optical response and colour of a metal", "method": {"name": "r²SCAN", "program": "dft", "known_error": "In our tests on 21 metals, its reflectance near 633 nm missed the measured one by 4 percentage points in the median, but by 19 to 28 in copper, TiN and AuAl₂, and in an earlier test by 38 in VN."}, "notes": ["The spectrum is that of independent particles, without local fields or spin–orbit coupling. The free electrons' damping isn't calculated, but taken as 0.1 eV. The transitions between bands are smeared by 0.1 eV, and their lifetimes, which would smooth peaks and dips, are left out.", "A reflectance is a flat surface's at normal incidence, and the colour is that of its mirror reflection in daylight. They and ε are means over polarisations. The film is free-standing and has that mean ε, and the sunlight is AM1.5G. The sphere is far smaller than the wavelength, and a value for a range is a mean over photon energy.", "r²SCAN puts the filled d bands of Cu too high, so any transitions from them begin too low, in a true metal by some tenths of an eV.", "The lowest plasmon is taken as the first energy at which ε₁ rises through zero with an ε₂ under 2, or under 5 if that zero is sharp. The strongest peak of energy loss can lie far higher. Over 8 eV ε₁ often grazes zero, so the plasmon can be many eV wide, and another zero could have counted. Its energy hasn't been tested against measurement."], "values": {"unscreened_plasma_energy_of_free_electrons_eV": 5.19, "least_unscreened_plasma_energy_over_polarisations_eV": 4.96, "polarisation_of_plasmon_and_onset": "along c", "lowest_plasmon_eV": 11.03, "interband_onset_eV": null, "reflectance_percent": {"450 nm": 53, "550 nm": 55, "633 nm": 59, "650 nm": 60}, "permittivity_at_633_nm": {"ε1": 2.9, "ε2": 27}, "interband_ε2": {"0.5 eV": 3.9, "0.75 eV": 12, "1 eV": 15, "1.25 eV": 25, "1.5 eV": 31, "2 eV": 26, "3 eV": 17, "5 eV": 12}, "colour_CIELAB": {"L*": 80, "a*": 2, "b*": 2, "C*": 3}, "sunlight_absorbed_by_an_opaque_piece_percent": 43, "daylight_through_a_10_nm_film_percent": 18, "width_of_hyperbolic_range_eV": 0.0, "absorption_of_a_small_sphere_in_water_um2_per_um3": {"400 to 700 nm": 12, "700 to 1350 nm": 4.0}, "mean_interband_ε2_from_800_to_2500_nm": 18}, "structure": {"cell": {"a": 4.029, "c": 7.509}, "sites": [["Sc", "2a", 0, 0, 0], ["Pt", "4d", 0, 0.5, 0.25], ["Cu", "2b", 0, 0, 0.5]], "relaxed_in": "r²SCAN", "starting_structure": "a calculated one from the Alexandria database"}, "ground_state": {"method": "r²SCAN", "program": "dft", "energy_above_hull_meV_per_atom": 38, "magnetic_order": "none"}, "notes_on_the_results": {"notes": ["The free electrons' plasma energy is 5.19 eV (5.0 across c and 5.6 along c). The plasmon is given for light polarised along c, where the crystal conducts best. That polarisation's ε₁ first rises through zero at 0.95 eV, but with an ε₂ of 18 that is too damped to count as a plasmon. The lowest zero that is sharp, or has little loss, is the plasmon at 11.03 eV.", "Up to 8 eV, the mean ε₂ of the transitions between bands has a local peak of 30 at 1.6 eV. For light polarised along c, the ε₂ of the transitions between bands is already over 1 at 0.3 eV, the lowest energy that is looked at, so no onset is given. A clear window, in which it stays under 1 just above the plasmon, is looked for only where the plasmon lies under 5 eV.", "At 633 nm, by axis, ε is 9.0 + 31i across c and −9.4 + 19i along c. Depending on the polarisation, it reflects 57% across c and 64% along c, a contrast of 7 points.", "The absorption of a small sphere of it in water has no strong, clear peak between 0.5 and 5 eV, but rises to 43 μm² per μm³ by 5 eV. The sphere's plasmon needs ε₁ near −3.5 and a small ε₂.", "From 2.37 eV to 3.27 eV, ε₁ is negative for one polarisation and positive for another, and that is the widest of several such stretches. But to count as hyperbolic it has to be larger in size than ε₂ in both, and no such range is 0.05 eV wide. Within that stretch it comes nearest at 2.88 eV, where ε is −4.4 + 18i across c and 5.8 + 16i along c.", "The remaining notes are on the crystal's structure and ground state.", "The crystal lies 38 meV per atom above another structure of this formula, one from OQMD in space group P4/mmm."]}, "run_times": {"this_property": ["r²SCAN single point with independent-particle optics (4 atoms, 972 k-points, 486-point k-mesh for the optics, 69 bands, k·p interpolation between the k-points): 36 s on 4 vCPUs (AMD EPYC)."]}}